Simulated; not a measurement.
{"material": "amorphous SiO₂/largely crystalline HfO₂ with an oxide layer of Ag, at 10.9×10¹⁴ cations/cm²", "family": "thinner and thicker dipole layers between amorphous silica and largely crystalline hafnia", "design": {"dopant": "Ag", "codopant": null, "share": 50, "cations": 12}, "added_cations_1e14_per_cm2": {"Ag": 10.88}, "method": "Learned potentials made this structure. NEP89 quenched the two films, and PET-MAD relaxed them, and then, with every mass set to 25 u, melted the middle of the stack at 5000 K, held it at 3200 K for 4.5 ps, cooled it to 1400 K in 9 ps and then to 100 K, and relaxed it. r²SCAN at 500 eV (PAW, Γ point, dipole correction) then relaxed it for up to 12 steps, towards 0.12 eV/Å. Atoms tagged 0 stayed where the potentials put them, and those tagged 2 moved as one body. The undoped stacks' and crystalline oxides' values were calculated beforehand in the DFT code, with the same PAW files. A threshold shift is the vacuum step of a blank, which is the same stack with a layer of HfO₂, less this stack's. The blank's layer has as many cations as this one. What HSE06 adds to the blank is taken from a blank with eight. No cell was tested for whether bonds still join the silica to the hafnia.", "check_against_measurements": "At this dose the method failed its check. With La, Al and Y, mean shifts from the blank were 0.37 V off, where predicting no shift gives 0.29, though the three came out in the measured order. From the stack with no layer, which wasn't the check's zero, they were 0.20 V off. The measured values were interpolated or scaled from other doses, and the other elements and quantities are unchecked at this one. No measured shift was compared for Ag.", "limits": "There is no silicon channel, gate metal or fixed charge, and the layer was put at the interface by hand. The potentials have no explicit long-range electrostatics. PET-MAD's energies favour large dipoles more than r²SCAN's do, so it probably exaggerates differences between layers. The slab's free faces can set its gap. The melt's height is fixed by an assumed volume for each oxide, which the added thickness mostly repeats.", "note": "This is one small glass. Its step scatters from glass to glass by 0.6 to 1.2 V, depending on the layer, so only the mean of many is a prediction. A state's shares are as the DFT code divides it among the atoms, and another division would give other shares.", "zero_of_the_shifts": "The blank only adds HfO₂ to HfO₂, which should shift nothing, yet its vacuum step lies 0.41 ± 0.05 V from that of the stack with no layer, for an unknown cause. So the zero of these shifts is unsure by about that much, and those from the blank were mostly more negative than the measured ones.", "threshold_shift_of_all_cells_V": {"mean": -1.134, "standard_error": 0.082, "cells": 111, "mean_from_the_stack_with_no_layer": -0.73}, "r2SCAN": {"vacuum_step_hafnia_less_silica_eV": -1.037, "slab_gap_eV": 1.691, "highest_filled_state_shares": {"O": 0.45, "Si": 0.0, "Hf": 0.03, "Ag": 0.52}, "lowest_empty_state_shares": {"O": 0.39, "Si": 0.03, "Hf": 0.03, "Ag": 0.55}, "threshold_shift_V": -0.894, "largest_force_left_eV_per_angstrom": 0.485, "dopants": {"Ag": {"effective_coordination_number": 2.95, "oxygen_bond_angstrom": 2.267, "share_of_its_oxygens_on_Si": 0.45, "share_of_its_oxygens_on_Hf": 0.55}}, "Si_O_Si_bridges": 45, "oxygens_on_one_Si": 6, "O_O_bonds": 0}, "structure_from_the_learned_potentials": {"cell_angstrom": [10.5, 10.5, 29.0], "elements": "O O O Si O Si O Si O O O Si Si O Si O Si O O Si O O O Si Si O O O Si Si O Si O Si O Si O Si O Si O O Si O Si O O O O Si O O O O O O O O O O Si O Si O Si O O O O O Si O O O O O Hf O Hf Hf Hf Hf O O O O Hf O O Hf O O Hf O O Hf O O Hf O O O Hf O O O O Hf O Hf Hf O O O Hf O Hf O Hf O Hf O O Hf O O O O O O O O O O Hf Hf O Hf O Hf O O Hf O Ag Ag Ag Ag Ag Ag O Ag O Ag O O O O Ag Ag Ag Ag", "tags": "000101100101110000010110110111000110101010011011010010101100001101010001111121112211212122222212221121112121221222111212111222212112112122122112111111111111111111", "positions_angstrom": [[5.747, 2.725, 7.435], [1.735, 3.892, 5.467], [0.318, 4.396, 7.613], [6.506, 2.807, 8.853], [6.294, 5.914, 7.295], [4.556, 3.025, 11.302], [1.979, 4.071, 9.621], [0.259, 4.372, 5.986], [9.318, 0.576, 5.205], [8.586, 5.08, 14.857], [5.131, 6.697, 5.2], [0.559, 8.19, 11.89], [0.791, 4.982, 9.005], [1.252, 4.458, 12.111], [8.843, 1.992, 5.865], [10.344, 5.91, 5.582], [7.461, 5.685, 8.397], [9.013, 8.357, 5.845], [1.593, 8.544, 7.569], [6.845, 8.151, 10.408], [6.5, 4.325, 5.244], [5.578, 8.832, 9.649], [0.567, 8.468, 10.258], [5.953, 2.95, 5.846], [1.599, 8.006, 9.102], [6.528, 7.785, 11.957], [3.918, 0.04, 8.432], [10.092, 4.977, 10.104], [10.314, 5.138, 11.705], [4.246, 8.947, 8.78], [9.634, 3.344, 5.375], [9.035, 6.769, 6.047], [1.346, 0.962, 8.237], [2.41, 3.892, 11.157], [5.377, 3.157, 9.946], [6.416, 5.857, 5.666], [10.268, 6.71, 12.094], [2.049, 9.017, 6.086], [7.161, 1.402, 9.322], [10.226, 0.905, 8.268], [7.238, 6.717, 9.665], [4.352, 7.884, 7.538], [3.193, 3.701, 6.195], [1.423, 6.434, 8.872], [8.868, 3.749, 13.999], [0.735, 9.336, 5.229], [3.05, 8.386, 9.716], [9.95, 2.673, 14.494], [9.304, 1.963, 7.434], [6.754, 1.66, 13.051], [8.743, 6.346, 7.62], [9.842, 10.011, 7.541], [3.895, 4.538, 11.588], [4.4, 3.028, 5.282], [10.115, 9.289, 12.597], [3.531, 5.275, 6.676], [3.04, 2.366, 11.238], [5.397, 2.298, 12.429], [7.236, 1.981, 5.53], [2.794, 10.474, 6.194], [9.833, 9.723, 5.941], [7.792, 6.409, 5.092], [8.114, 0.529, 10.334], [7.407, 2.973, 13.79], [3.943, 6.858, 6.302], [9.635, 0.878, 9.808], [7.516, 4.09, 8.714], [7.912, 9.414, 10.295], [2.828, 7.73, 5.488], [3.059, 2.506, 7.317], [2.815, 0.906, 7.546], [7.753, 1.087, 11.862], [2.215, 0.292, 19.822], [2.282, 2.8, 20.26], [4.438, 10.42, 18.668], [2.006, 8.08, 12.579], [0.546, 5.611, 23.478], [9.284, 8.034, 20.265], [4.729, 6.575, 16.524], [0.503, 1.468, 19.683], [2.297, 8.275, 22.373], [7.545, 5.611, 23.478], [5.874, 5.432, 19.721], [0.444, 0.063, 18.038], [7.546, 6.864, 21.894], [3.971, 7.85, 18.118], [9.295, 8.274, 22.376], [7.416, 2.954, 18.188], [7.544, 4.14, 22.09], [5.792, 3.024, 22.38], [0.544, 9.39, 22.09], [9.294, 4.463, 23.905], [7.547, 0.359, 23.484], [7.543, 1.613, 21.902], [9.048, 9.094, 16.524], [0.545, 0.358, 23.484], [5.8, 9.712, 23.906], [2.295, 4.461, 23.908], [2.204, 4.097, 18.594], [0.845, 2.675, 18.111], [7.548, 9.392, 22.087], [5.725, 8.052, 20.176], [7.627, 6.586, 19.877], [0.789, 5.376, 18.057], [5.79, 1.656, 23.857], [5.778, 2.484, 20.185], [2.293, 6.904, 23.846], [0.501, 6.574, 19.692], [5.795, 6.906, 23.848], [4.044, 5.611, 23.476], [2.224, 9.358, 18.336], [4.042, 4.138, 22.088], [9.293, 9.71, 23.908], [9.297, 1.654, 23.857], [3.907, 1.486, 19.781], [9.225, 5.53, 19.699], [5.869, 9.037, 18.34], [2.292, 1.651, 23.859], [9.309, 9.284, 18.542], [5.792, 4.466, 23.902], [5.693, 3.966, 18.355], [7.28, 10.461, 18.559], [3.987, 2.807, 18.234], [2.293, 3.021, 22.383], [0.545, 6.863, 21.893], [4.045, 6.864, 21.893], [2.298, 9.709, 23.904], [7.626, 7.781, 18.304], [9.298, 6.904, 23.85], [9.317, 0.297, 19.923], [2.287, 5.468, 20.12], [0.545, 1.611, 21.901], [3.823, 5.338, 18.008], [6.142, 5.207, 16.822], [9.293, 3.023, 22.382], [3.932, 6.662, 19.79], [4.042, 1.612, 21.901], [5.798, 8.275, 22.374], [0.559, 8.095, 18.353], [4.047, 0.358, 23.484], [4.05, 9.391, 22.09], [9.343, 2.756, 20.27], [7.728, 1.658, 19.734], [0.545, 4.138, 22.091], [7.943, 6.654, 13.27], [8.334, 6.805, 16.233], [7.73, 10.394, 15.54], [4.456, 0.011, 15.425], [5.944, 4.862, 14.26], [9.322, 4.158, 17.677], [5.799, 8.312, 16.392], [2.266, 8.859, 14.538], [9.177, 4.303, 12.466], [10.433, 1.431, 16.286], [6.273, 0.585, 14.15], [2.4, 8.039, 20.18], [2.69, 9.698, 16.408], [4.259, 6.26, 14.691], [6.024, 8.484, 14.095], [4.08, 7.066, 12.503], [9.875, 8.823, 14.654], [10.112, 0.812, 13.418]]}, "structure_after_r2SCAN": {"cell_angstrom": [10.5, 10.5, 29.0], "elements": "O O O Si O Si O Si O O O Si Si O Si O Si O O Si O O O Si Si O O O Si Si O Si O Si O Si O Si O Si O O Si O Si O O O O Si O O O O O O O O O O Si O Si O Si O O O O O Si O O O O O Hf O Hf Hf Hf Hf O O O O Hf O O Hf O O Hf O O Hf O O Hf O O O Hf O O O O Hf O Hf Hf O O O Hf O Hf O Hf O Hf O O Hf O O O O O O O O O O Hf Hf O Hf O Hf O O Hf O Ag Ag Ag Ag Ag Ag O Ag O Ag O O O O Ag Ag Ag Ag", "tags": "000101100101110000010110110111000110101010011011010010101100001101010001111121112211212122222212221121112121221222111212111222212112112122122112111111111111111111", "positions_angstrom": [[5.747, 2.725, 7.435], [1.735, 3.892, 5.467], [0.318, 4.396, 7.613], [6.527, 2.789, 8.838], [6.294, 5.914, 7.295], [4.704, 3.23, 11.352], [1.976, 3.975, 9.655], [0.259, 4.372, 5.986], [9.318, 0.576, 5.205], [8.921, 4.902, 14.911], [5.131, 6.697, 5.2], [0.367, 8.344, 11.71], [0.861, 4.954, 8.993], [1.382, 4.702, 12.062], [8.843, 1.992, 5.865], [10.344, 5.91, 5.582], [7.461, 5.685, 8.397], [9.013, 8.357, 5.845], [1.593, 8.544, 7.569], [6.871, 8.166, 10.355], [6.5, 4.325, 5.244], [5.559, 8.816, 9.652], [0.454, 8.397, 10.077], [5.953, 2.95, 5.846], [1.616, 7.96, 9.064], [6.673, 7.848, 11.909], [3.918, 0.04, 8.432], [10.152, 5.081, 10.07], [10.392, 5.258, 11.663], [4.236, 8.946, 8.787], [9.634, 3.344, 5.375], [9.035, 6.769, 6.047], [1.346, 0.962, 8.237], [2.527, 4.007, 11.164], [5.412, 3.077, 9.953], [6.416, 5.857, 5.666], [10.26, 6.823, 12.072], [2.049, 9.017, 6.086], [7.209, 1.379, 9.204], [10.226, 0.905, 8.268], [7.234, 6.709, 9.649], [4.352, 7.884, 7.538], [3.193, 3.701, 6.195], [1.584, 6.37, 8.845], [9.226, 3.674, 13.922], [0.735, 9.336, 5.229], [3.022, 8.405, 9.715], [10.507, 2.734, 14.15], [9.304, 1.963, 7.434], [6.911, 1.73, 12.979], [8.743, 6.346, 7.62], [9.842, 10.011, 7.541], [4.003, 4.728, 11.404], [4.4, 3.028, 5.282], [9.826, 9.466, 12.218], [3.531, 5.275, 6.676], [3.205, 2.533, 11.466], [5.743, 2.796, 12.487], [7.236, 1.981, 5.53], [2.794, 10.474, 6.194], [9.833, 9.723, 5.941], [7.792, 6.409, 5.092], [8.131, 0.513, 10.244], [7.876, 2.706, 13.865], [3.943, 6.858, 6.302], [9.671, 0.895, 9.806], [7.516, 4.09, 8.714], [7.921, 9.418, 10.109], [2.828, 7.73, 5.488], [3.059, 2.506, 7.317], [2.815, 0.906, 7.546], [7.746, 1.106, 11.727], [2.293, 0.334, 19.446], [2.385, 2.828, 19.835], [4.519, 10.397, 18.352], [1.794, 8.532, 12.406], [0.653, 5.626, 23.053], [9.394, 8.036, 19.842], [4.88, 6.567, 16.147], [0.584, 1.518, 19.263], [2.404, 8.29, 21.948], [7.652, 5.627, 23.053], [6.007, 5.424, 19.329], [0.54, 0.098, 17.652], [7.654, 6.879, 21.469], [4.047, 7.856, 17.696], [9.402, 8.29, 21.951], [7.451, 2.839, 17.688], [7.651, 4.155, 21.665], [5.9, 3.039, 21.955], [0.652, 9.405, 21.665], [9.401, 4.479, 23.48], [7.654, 0.374, 23.059], [7.65, 1.628, 21.477], [8.972, 9.204, 16.164], [0.653, 0.373, 23.059], [5.907, 9.727, 23.48], [2.402, 4.477, 23.482], [2.329, 4.128, 18.168], [0.931, 2.741, 17.706], [7.655, 9.408, 21.662], [5.813, 8.047, 19.761], [7.758, 6.574, 19.455], [1.009, 5.481, 17.615], [5.897, 1.671, 23.431], [5.876, 2.539, 19.769], [2.401, 6.919, 23.42], [0.632, 6.598, 19.255], [5.902, 6.922, 23.423], [4.151, 5.626, 23.051], [2.349, 9.403, 18.005], [4.149, 4.153, 21.663], [9.4, 9.725, 23.483], [9.404, 1.669, 23.431], [3.999, 1.511, 19.375], [9.36, 5.537, 19.223], [5.955, 9.036, 17.942], [2.4, 1.667, 23.434], [9.421, 9.295, 18.13], [5.9, 4.481, 23.477], [5.8, 3.952, 17.966], [7.319, 10.498, 18.155], [4.094, 2.801, 17.803], [2.4, 3.036, 21.958], [0.652, 6.878, 21.468], [4.153, 6.879, 21.468], [2.405, 9.724, 23.478], [7.712, 7.799, 17.915], [9.405, 6.92, 23.425], [9.396, 0.318, 19.491], [2.414, 5.474, 19.719], [0.652, 1.626, 21.476], [3.995, 5.331, 17.617], [6.332, 5.238, 16.478], [9.4, 3.038, 21.957], [4.05, 6.663, 19.386], [4.149, 1.628, 21.476], [5.905, 8.29, 21.949], [0.67, 8.143, 17.94], [4.155, 0.374, 23.058], [4.157, 9.406, 21.664], [9.422, 2.786, 19.827], [7.822, 1.673, 19.326], [0.652, 4.153, 21.666], [8.024, 6.614, 13.179], [8.6, 6.902, 15.864], [7.722, 11.228, 15.894], [4.493, 0.16, 15.09], [6.241, 4.712, 14.168], [9.445, 4.2, 17.17], [5.878, 8.337, 16.011], [2.003, 9.372, 14.331], [9.281, 4.368, 12.409], [10.814, 1.331, 15.824], [6.263, 0.637, 13.944], [2.511, 8.05, 19.77], [2.779, 9.99, 16.135], [4.405, 6.082, 14.365], [6.364, 8.681, 13.895], [3.482, 7.287, 12.939], [9.308, 9.26, 14.221], [10.584, 0.916, 12.965]]}, "run_times": ["melt and quench of 2 cells with the learned potential PET-MAD, 64 runs (162 atoms): 2,714 to 6,648 s each on 4 vCPUs (AMD EPYC, Intel Xeon).", "r²SCAN relaxation, 126 runs (162 atoms): 126 to 1,139 s each on 16 vCPUs (AMD EPYC, Intel Xeon).", "HSE06 single point, 3 runs (162 atoms): 479 to 527 s each on 16 vCPUs (AMD EPYC)."]}